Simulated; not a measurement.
{"step": "Zn–O + HCl → Zn–Cl + H–O", "site": "one of the stack's own Zn–O bonds", "place": "0.6 Å into the amorphous SiO₂ from interface 1, amorphous InGaZnO₄ under amorphous SiO₂", "stack": "amorphous SiO₂ on amorphous InGaZnO₄", "series": ["the reactions of one bond (at Zn56–O105, one of the stack's own Zn–O bonds) in a stack of amorphous SiO₂ on amorphous InGaZnO₄, by the reagent"], "model": "The clean cell has 245 atoms and is 11.0 × 11.0 Å in the plane. It repeats 14 Å of amorphous InGaZnO₄ and 12 Å of amorphous SiO₂, with no vacuum. The periodic stack has 14 Å of amorphous InGaZnO₄ and 12 Å of amorphous SiO₂, with two abrupt interfaces and no hydrogen. Both glasses were melted and quenched together, with walls to keep their cations from mixing, on the learned potential NEP89, and then annealed on the learned potential PET-MAD, while a restraint kept the layers from polarising along the normal. This one was chosen from 8 that r²SCAN relaxed, by their energies, gaps, built-in fields and odd coordinations. r²SCAN aged it by keeping whichever of 644 local disturbances lowered it, and relaxed its atoms and its period at a fixed area. The disorder of so small a cell leaves a built-in field of about 0.6 V/nm in the amorphous SiO₂, in r²SCAN. It is one model of many possible local structures.", "method": "Plane-wave PAW DFT in our DFT code, with waves that fade out about a cutoff of 510 eV and end at 561, the one k-point (¼, ¼, ¼) and 0.01 eV of Gaussian smearing. A model of springs sketched routes for this step, with its possible partners and the sides from which they meet. A learned potential followed those, and proposed 2 routes. The meta-GGA r²SCAN took a single point at each one's top, and relaxed the ends of each, with all atoms free in a fixed lattice. It ran a climbing-image nudged elastic band of five inner images on 1 of them. The screened hybrid HSE06 then relaxed that route's ends and band again. The values in the double range-separated hybrid HISS are single points on HSE06's structures. The values in r²SCAN+rVV10 and the GGA RPBE are single points on r²SCAN's structures. The periodic images of each stage's fitted dipole are removed by this study's own model of layered dielectrics. Every functional's start, top and end were solved with a search for lower electronic states. This is one step at one site of one model, and another mechanism can be lower. The energies have no vibrations, tunnelling or temperature.", "known_errors": "Against 10 measured activation energies of H₂'s reaction with dangling bonds and of the H's loss, with zero-point terms, HSE06 was 0.35 eV off on average (16% of their size). That missed our marks, but beat predicting no change between like cases. The others' mean misses were: HISS 0.36 eV (17%), r²SCAN 0.39 eV (18%). At the Si and Ge of a channel, its barriers counted from H₂ in the gas were on average 0.33 eV too low (21%), and its energies to free an H atom 0.48 eV too high (18%). Some of the measured barriers count from H₂ dissolved in the oxide, which could move that first error by 0.1 eV (6%) either way. Those are all in Si, SiGe, SiC or SiO₂, and no other material's, passivant's or step's energy was checked. In 162 cases drawn at random, a wider search from another seed found a top over 0.1 eV lower in r²SCAN for 11, by up to 1.05 eV (65% of its barrier). In 124 cases, VASP's r²SCAN barrier on the same structures differed by 0.01 eV on average (0.9%).", "conventions": "The reaction energy is the end's less the start's. Each is this route's own local minimum, with the reactants or the products side by side, and their lowest form can lie well under it. Atoms keep their numbers in the clean stack, but for added ones and the site's own H, which follow those, and z runs across the layers. Each near atom is given in one periodic image, so a bond may cross the cell's edge. An IAO charge is an atom's charge in our DFT code's intrinsic atomic orbitals.", "bonds_in_HSE06": {"broken": ["Zn56–O105", "Cl246–H247"], "formed": ["Zn52–Cl246", "Zn56–Cl246", "O105–H247"]}, "barrier_eV": {"HSE06": 2.56, "HISS": 2.6, "r²SCAN": 2.57, "r²SCAN+rVV10": 2.52, "RPBE": 2.97}, "reverse_barrier_eV": {"HSE06": 0.34, "HISS": 0.44, "r²SCAN": 0.36, "r²SCAN+rVV10": 0.38, "RPBE": 0.15}, "reaction_energy_eV": {"HSE06": 2.22, "HISS": 2.16, "r²SCAN": 2.21, "r²SCAN+rVV10": 2.13, "RPBE": 2.82}, "eV over the neutral site alone and HCl in the gas": {"start": {"HSE06": 0.14, "HISS": 0.09, "r²SCAN": -0.08, "r²SCAN+rVV10": -0.35, "RPBE": 0.48}, "top": {"HSE06": 2.7, "HISS": 2.69, "r²SCAN": 2.49, "r²SCAN+rVV10": 2.16, "RPBE": 3.44}, "end": {"HSE06": 2.36, "HISS": 2.25, "r²SCAN": 2.13, "r²SCAN+rVV10": 1.78, "RPBE": 3.29}}, "agreement_of_the_functionals": {"spread_of_the_barrier": "0.45 eV, or 18% of HSE06's barrier", "all_give_the_reaction_energy_one_sign": true}, "paths": {"HSE06": {"distance_along_it_angstrom": [0.0, 1.49, 3.62, 5.39, 7.15, 8.31, 9.56], "uncorrected_energy_eV": [0.0, 0.05, 0.35, 1.33, 2.56, 2.32, 2.22], "lengths_angstrom": {"Zn52–Cl246": [6.95, 7.08, 5.72, 4.37, 2.93, 2.36, 2.3], "Zn56–O105": [2.3, 2.32, 2.33, 2.38, 2.71, 2.73, 2.77], "Zn56–Cl246": [5.98, 5.93, 4.94, 3.87, 2.71, 2.44, 2.49], "O105–H247": [3.17, 3.46, 2.03, 1.52, 1.02, 0.98, 0.97], "Cl246–H247": [1.29, 1.28, 1.29, 1.32, 1.81, 2.23, 2.42]}}, "r²SCAN": {"distance_along_it_angstrom": [0.0, 1.48, 3.72, 5.51, 7.24, 8.38, 9.74], "uncorrected_energy_eV": [0.0, 0.05, 0.33, 1.35, 2.57, 2.33, 2.21], "lengths_angstrom": {"Zn52–Cl246": [6.98, 7.19, 5.73, 4.38, 2.96, 2.38, 2.31], "Zn56–O105": [2.25, 2.28, 2.28, 2.32, 2.69, 2.73, 2.77], "Zn56–Cl246": [5.94, 5.96, 4.92, 3.82, 2.65, 2.43, 2.48], "O105–H247": [3.2, 3.48, 2.04, 1.53, 1.03, 0.98, 0.98], "Cl246–H247": [1.29, 1.28, 1.29, 1.32, 1.76, 2.2, 2.45]}}}, "hydrogen's_vibrations_in_r²SCAN": {"moving_atoms_with_all_others_held": ["H247"], "harmonic_modes_per_cm": {"start": [325, 479, 2735], "top": [821, 1187, 2432], "end": [483, 1085, 3486]}, "note": "The top's unstable mode needs atoms that are held here, so it isn't among these, and the top's zero-point term keeps a mode too many.", "zero_point_energy_to_add_eV": {"barrier": {"H": 0.056, "D": 0.04}, "reverse_barrier": {"H": -0.038, "D": -0.027}, "reaction_energy": {"H": 0.094, "D": 0.066}}}, "rates": {"about": "Estimates as (kT/h) exp(−barrier/kT), with any zero-point term above, and with no entropy or tunnelling. They are for atoms that already lie as at that end, so the supply of a reactant isn't in them. A barrier under 0.15 eV has none, nor has a path with no top between its ends, or an end that is held or that lies over a dip. The isotope ratio is from the harmonic partition functions of the modes above. An error of 0.1 eV is a factor of 18 at 125 °C, and of 6 at 400 °C.", "forward at 125 °C": {"log10_per_second": {"HSE06": -20.2, "HISS": -20.7, "r²SCAN": -20.3, "r²SCAN+rVV10": -19.7, "RPBE": -25.4}, "spread_in_decades": 5.7, "rate_over_that_with_D_for_every_moving_H": 0.8}, "forward at 400 °C": {"log10_per_second": {"HSE06": -6.4, "HISS": -6.7, "r²SCAN": -6.5, "r²SCAN+rVV10": -6.1, "RPBE": -9.5}, "spread_in_decades": 3.4, "rate_over_that_with_D_for_every_moving_H": 0.9}, "reverse at 125 °C": {"log10_per_second": {"HSE06": 9.1, "HISS": 7.8, "r²SCAN": 8.8, "r²SCAN+rVV10": 8.6}, "spread_in_decades": 1.3, "rate_over_that_with_D_for_every_moving_H": 1.5}, "reverse at 400 °C": {"log10_per_second": {"HSE06": 10.9, "HISS": 10.1, "r²SCAN": 10.7, "r²SCAN+rVV10": 10.6}, "spread_in_decades": 0.8, "rate_over_that_with_D_for_every_moving_H": 1.3}}, "electrons_in_HSE06": {"gap of amorphous InGaZnO₄, eV": 2.62, "start": {"iao_charges": {"Cl246": -0.23, "H247": 0.23, "Zn56": 1.55, "O105": -0.95}, "localised orbitals over the valence edge of amorphous InGaZnO₄": [{"eV": -0.38, "spin": "both", "filling": 1.0, "largest_shares": {"Cl246": 0.74}}, {"eV": -0.26, "spin": "both", "filling": 1.0, "largest_shares": {"Cl246": 0.64}}]}, "top": {"iao_charges": {"Cl246": -0.43, "H247": 0.38, "Zn56": 1.53, "O105": -0.78}, "localised orbitals over the valence edge of amorphous InGaZnO₄": [{"eV": 0.05, "spin": "both", "filling": 1.0, "largest_shares": {"Cl246": 0.31, "O179": 0.19, "O177": 0.14}}, {"eV": 0.08, "spin": "both", "filling": 1.0, "largest_shares": {"O127": 0.19, "Cl246": 0.18, "O202": 0.12, "O177": 0.1}}]}, "end": {"iao_charges": {"Cl246": -0.51, "H247": 0.44, "Zn56": 1.52, "O105": -0.76}, "localised orbitals over the valence edge of amorphous InGaZnO₄": [{"eV": 0.31, "spin": "both", "filling": 1.0, "largest_shares": {"Cl246": 0.41, "O179": 0.13, "O194": 0.13, "O67": 0.07}}]}}, "ends_in_HSE06": {"start": [{"atom": "Cl246", "bonds_angstrom": {"H247": 1.289}}, {"atom": "H247", "bonds_angstrom": {"Cl246": 1.289}}, {"atom": "Zn56", "bonds_angstrom": {"O63": 1.957, "O67": 1.976, "O130": 2.015, "O194": 2.054, "O105": 2.298}}, {"atom": "O105", "bonds_angstrom": {"Si174": 1.641, "Si149": 1.66, "Zn56": 2.298}, "bond_angles_degrees": [89.8, 108.7, 136.9]}], "end": [{"atom": "Cl246", "bonds_angstrom": {"Zn52": 2.301, "Zn56": 2.486}, "bond_angles_degrees": [82.7]}, {"atom": "H247", "bonds_angstrom": {"O105": 0.973}}, {"atom": "Zn56", "bonds_angstrom": {"O67": 1.937, "O130": 1.963, "O63": 1.994, "O194": 2.101, "Cl246": 2.486}}, {"atom": "O105", "bonds_angstrom": {"H247": 0.973, "Si174": 1.745, "Si149": 1.805}, "bond_angles_degrees": [113.6, 113.8, 132.1]}]}, "near_atoms_in_HSE06_angstrom": {"start": {"H247": [-1.07, -0.08, 2.49], "O105": [-0.32, -0.62, -0.54], "Cl246": [-0.28, 0.06, 3.49], "Si149": [-1.97, -0.53, -0.37], "Si174": [0.79, -1.81, -0.78], "Zn56": [-0.46, 0.64, -2.46], "O116": [2.06, -1.56, 0.17], "O200": [-2.34, 0.1, 1.09], "O194": [-2.3, 0.54, -1.55], "O63": [1.43, 1.12, -2.28], "O243": [1.27, -1.76, -2.32], "O177": [1.42, 2.76, -0.28], "O107": [-2.62, -1.95, -0.49], "O244": [0.13, -3.24, -0.44], "Si165": [1.88, 2.6, -1.84], "Si175": [0.56, 3.74, 0.67], "O67": [-1.39, 2.22, -3.18], "Si144": [-3.77, 0.24, 1.87], "In36": [2.16, -0.36, -3.63], "O179": [-1.05, 3.5, 0.48], "O130": [0.02, 0.0, -4.31], "Ga1": [-3.21, 1.94, -2.48], "Zn52": [-1.05, 3.94, -2.22], "O191": [-3.31, 0.85, 3.3], "O109": [-3.56, 3.3, 0.3], "Ga14": [-1.03, -1.43, -4.78], "O215": [2.3, 1.11, 4.53], "In37": [-0.62, 2.44, -5.09]}, "top, those over 0.1 Å from the start": {"H247": [0.0, 0.0, 0.0], "O105": [-0.32, -0.92, -0.29], "Cl246": [-0.57, 1.72, -0.01], "Si149": [-2.08, -0.77, -0.44], "Si174": [0.89, -2.02, -0.77], "O200": [-2.51, -0.11, 0.94], "O194": [-2.24, 0.17, -1.76], "O63": [1.54, 1.03, -2.17], "O177": [1.84, 2.87, -0.21], "O107": [-2.53, -2.25, -0.53], "O244": [0.23, -3.42, -0.42], "Si165": [2.02, 2.54, -1.78], "Si175": [0.69, 3.71, 0.65], "O179": [-0.93, 4.13, 0.62], "O130": [0.1, -0.09, -4.28], "Ga1": [-3.14, 1.8, -2.47], "Zn52": [-0.99, 3.78, -2.05], "O191": [-3.12, 0.85, 3.27], "O109": [-3.41, 3.38, 0.34], "Ga14": [-0.99, -1.5, -4.73], "O215": [2.19, 1.2, 4.5]}, "end, those over 0.1 Å from the start": {"H247": [0.14, 0.08, -0.08], "O105": [-0.27, -0.76, -0.35], "Cl246": [-1.07, 2.08, -0.73], "Si149": [-2.06, -0.68, -0.54], "Si174": [0.9, -2.0, -0.76], "Zn56": [-0.44, 0.69, -2.7], "O200": [-2.48, 0.09, 0.8], "O194": [-2.3, 0.03, -1.97], "O63": [1.47, 1.01, -2.21], "O177": [1.58, 2.72, -0.2], "O107": [-2.42, -2.2, -0.51], "O244": [0.2, -3.38, -0.41], "Si165": [1.93, 2.51, -1.78], "Si175": [0.75, 3.69, 0.83], "O67": [-1.49, 2.1, -3.52], "Si144": [-3.71, 0.36, 1.83], "O179": [-0.8, 3.69, 1.3], "O130": [0.16, -0.16, -4.36], "Ga1": [-3.13, 1.83, -2.53], "Zn52": [-1.0, 3.78, -2.27], "O191": [-3.07, 0.92, 3.22], "O109": [-3.31, 3.46, 0.43], "O215": [2.15, 1.2, 4.51], "In37": [-0.65, 2.5, -5.33]}}, "run_times": ["r²SCAN relaxation in our DFT code (245 atoms): 102 s on 16 vCPUs (AMD EPYC).", "r²SCAN single point with a search for lower states in our DFT code, 4 runs (245 to 247 atoms): 126 to 420 s each on 16 vCPUs (AMD EPYC, Intel Xeon).", "sketches of the reaction's routes from a model of springs: 4 s on 2 vCPUs (AMD EPYC).", "searches for saddles and their ends with a learned potential, and not DFT (247 atoms): 36 s on one shared H100.", "r²SCAN single point in our DFT code, 2 runs (247 atoms): 45 to 68 s each on 16 vCPUs (AMD EPYC, Intel Xeon).", "r²SCAN relaxation of a reaction's end in our DFT code, 4 runs (247 atoms): 112 to 276 s each on 16 vCPUs (AMD EPYC, Intel Xeon).", "r²SCAN elastic band in our DFT code (247 atoms): 1,078 s on 16 vCPUs (AMD EPYC).", "HSE06 relaxation in our DFT code (245 atoms): 22 s on one H200.", "HSE06 single point with a search for lower states in our DFT code, 4 runs (245 to 247 atoms): 36 to 42 s each on one H200.", "HSE06 relaxation of a reaction's end in our DFT code (247 atoms): 313 s on 16 vCPUs (AMD EPYC).", "HSE06 relaxation of a reaction's end in our DFT code (247 atoms): 22 s on one H200.", "HSE06 elastic band in our DFT code (247 atoms): 104 s on one H200.", "HISS single point with a search for lower states in our DFT code, 4 runs (245 to 247 atoms): 51 to 61 s each on one H200.", "RPBE single point with a search for lower states in our DFT code, 4 runs (245 to 247 atoms): 83 to 145 s each on 16 vCPUs (AMD EPYC, Intel Xeon).", "r²SCAN+rVV10 single point with a search for lower states in our DFT code, 4 runs (245 to 247 atoms): 108 to 268 s each on 16 vCPUs (AMD EPYC, Intel Xeon).", "r²SCAN displacements of hydrogen in our DFT code, 3 runs (247 atoms): 155 to 237 s each on 16 vCPUs (AMD EPYC)."]}